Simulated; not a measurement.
{"formula": "TaNb6Al", "space_group": "Pm-3", "property": "electric field gradients and quadrupole couplings", "method": {"name": "r²SCAN", "program": "dft", "known_error": "In our tests on 74 crystals, 83 quadrupole couplings of various elements lay typically 10% from the measured ones, and within 25% four times in five, though small ones can be far off."}, "notes": ["The gradients are for atoms at rest. Vzz is the tensor's principal value of largest size. A coupling is the size of eQVzz/h, for the isotope's tabulated quadrupole moment Q (Stone, IAEA, INDC(NDS)-0833, 2021).", "Spin–orbit coupling is left out, which can move the gradients at and beside Ta. In our tests it moved some heavy elements' by next to nothing, and Bi's in Bi₂Se₃ by over half."], "values": {"sites": {"Ta": {"Vzz_1e21_V_per_m2": 0.0}, "Nb": {"Vzz_1e21_V_per_m2": 13.6, "asymmetry": 0.5, "Vzz_axis": "along ⟨100⟩ (towards a neighbouring Nb)", "isotope": "93Nb", "quadrupole_coupling_size_MHz": 105, "highest_NQR_line_MHz": 17.2}, "Al": {"Vzz_1e21_V_per_m2": 0.0}}}, "structure": {"cell": {"a": 5.231}, "sites": [["Ta", "1a", 0, 0, 0], ["Nb", "6f", 0.2477, 0, 0.5], ["Al", "1b", 0.5, 0.5, 0.5]], "relaxed_in": "r²SCAN", "starting_structure": "a calculated one from the Alexandria database"}, "ground_state": {"method": "r²SCAN", "program": "dft", "energy_above_hull_meV_per_atom": 0, "magnetic_order": "none"}, "notes_on_the_results": {"notes": ["By Löwdin's projections, Nb's d orbitals hold 4.36 electrons, and dxy + dx²−y² − (dxz + dyz)/2 − dz² is −0.15, with z along the axis of Vzz. These counts move charge from anions to cations, so they compare only between sites with like neighbours, and to about 0.03 electron. A positive imbalance makes Vzz more positive, but uneven p orbitals, which aren't counted, often outweigh it."]}, "run_times": {"this_property": ["r²SCAN single point with electric field gradients (8 atoms, 2,662 k-points): 8 s on 16 vCPUs (AMD EPYC).", "r²SCAN single point with electric field gradients (8 atoms, 1,372 k-points): 14 s on 4 vCPUs (AMD EPYC).", "r²SCAN single point (8 atoms, 686 k-points): 10 s on 4 vCPUs (AMD EPYC).", "Together these used 3.7 vCPU-minutes."]}}